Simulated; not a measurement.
{"material": "Cmcm HfTe₅(010) on I4₁md TaAs(103)", "family": "joints between two conductors", "design": {"substrate": "TaAs", "film": "HfTe5", "fit": 1}, "method": "One abrupt interface between two stoichiometric slabs in vacuum, at 0 K, with the film strained to the substrate. Indices are on the axes of each space group's standard setting. Each crystal was relaxed beforehand in r²SCAN+rVV10 in VASP. The learned potential PET-MAD ranked its faces and endings, and with D3 chose the arrangement, and but for magnetic metals and some other magnets set the film's thinning and inner displacements and each slab's far face, which DFT holds as they are. r²SCAN+rVV10 in our DFT code (PAW, 480 eV, dipole correction) relaxed up to 6 Å on each side of the interface, and the same atoms of each slab alone, for up to three pairs of endings. The values are those of the pair with the highest work of separation less the cost of its two cuts, which is the potential's less what the bare slabs gain in DFT.", "check_against_measurements": {"summary": "The works were compared with published values for 30 pairs. The 6 pairs of solid elements, whose values rest on estimated surface energies, were 0.27 J/m² off (root mean square), but the 24 of a metal on a carbide, nitride or boride, mostly measured as liquid drops and then raised by 28% (the median by which the solid metals' calculated surface energies exceed their liquids' measured surface tensions), were 1.3 J/m² too high on average, and their differences hardly beat predicting none (1.15 against 1.26 J/m²). The work functions of 41 faces, nearly all of elements, were 0.31 eV off, and 0.11 eV too low on average. Works between other compounds, and the distance, are unchecked. About a fifth of the library was added after this comparison: most of its magnets, ordered alloys and semimetals, every crystal of over 24 atoms, and those with Pr, Nd or a noble gas.", "properties": {"work of separation": {"bar": "missed, with an error in a change of 1.18 J/m², against a bar of 0.45 and 1.44 for predicting no change", "least_change_taken_as_resolved": "1.45 J/m²"}, "contact potential": {"bar": "missed, with an error in a change of 0.41 eV, against a bar of 0.30 and 0.82 for predicting no change", "least_change_taken_as_resolved": "0.45 eV"}}}, "warnings": ["Nothing tests how far the two crystals would react in time, or whether this interface could be grown. Other faces, endings or oxygen contents can give very different values."], "caution": "Some of these results are doubtful; see the notes after them.", "substrate": {"formula": "TaAs", "space_group": "I4_1md", "lattice_lengths_A": [3.437, 3.437, 11.67], "face": "(103)", "cells_in_the_ending": 1, "outer_planes_before_relaxing": "As, TaAs at 0.6 Å, Ta at 1.3 Å, As at 2.6 Å", "on_the_relaxed_bare_face": "each element's outermost atom lies at a depth of 0.0 Å for As and 0.9 Å for Ta", "bare_work_function_eV": 4.87}, "film": {"formula": "HfTe5", "space_group": "Cmcm", "lattice_lengths_A": [3.994, 14.745, 13.71], "face": "(010)", "cells_in_the_ending": 1, "outer_planes_before_relaxing": "Te₂, HfTe at 1.5 Å, Te₂ at 2.1 Å", "on_the_relaxed_bare_face": "each element's outermost atom lies at a depth of 0.0 Å for Te and 1.7 Å for Hf", "note": "The lattice lengths are the unstrained crystal's, and the bare levels the strained film's.", "bare_work_function_eV": 4.41}, "fit": "2 cells of HfTe₅(010) on 4 of TaAs(103), with [100] along [3-1-1], in 107.1 Å² and 128 atoms; the film is strained by +2.8% and −4.9% in the plane and +0.7% along its normal", "values": {"work_of_separation_J_per_m2": 0.42, "shortest_distance_across_A": 2.75, "contact_potential_eV": -0.46}, "standard_errors": {}, "definitions": {"work_of_separation_J_per_m2": "The energy to part the interface into two relaxed slabs, with the film still strained.", "shortest_distance_across_A": "The shortest distance between an atom of the substrate and one of the film.", "contact_potential_eV": "The film's work function less the substrate's, on the bare faces that join."}, "search": ["the learned potential PET-MAD, with D3's dispersion, relaxed 32 placings, and has a work of separation of 0.57 J/m² for this one", "TaAs ends, before relaxing and in one cell of its face, in As, TaAs at 0.6 Å, Ta at 1.3 Å, As at 2.6 Å", "HfTe₅ ends, before relaxing and in one cell of its face, in Te₂, HfTe at 1.5 Å, Te₂ at 2.1 Å"], "other_endings": [], "bonding": "shortest distance across 2.75 Å (Te–As, the film's atom first); contacts within 1.17 times their covalent radii and 0.7 Å of both atoms' shortest: Te–As 2.8 per nm² at 2.75–2.99 Å, Te–Ta 5.6 per nm² at 2.82–3.18 Å, Hf–As 0.9 per nm² at 3.32 Å", "structure": {"cell_A": [[1.719, 7.787, 0.0], [-13.75, 0.0, 0.0], [0.0, 0.0, 40.32]], "symbols": "Ta Ta As As Ta Ta As As Ta Ta As As Ta Ta As As Ta Ta As As Ta Ta As As Ta Ta As As Ta Ta As As Ta Ta As As Ta Ta As As Ta Ta As As Ta Ta As As Ta Ta As As Ta Ta As As Ta Ta As As Ta Ta As As Ta Ta As As Ta Ta As As Ta Ta As As Ta Ta As As Te Te Te Hf Te Te Te Te Hf Te Te Te Te Te Te Hf Te Te Te Te Hf Te Te Te Te Te Te Hf Te Te Te Te Hf Te Te Te Te Te Te Hf Te Te Te Te Hf Te Te Te", "substrate_atoms": 80, "positions_from_the_learned_potential_A": [[-8.59, 2.4, 7.62], [-8.6, 5.93, 7.91], [-10.31, 0.53, 7.22], [-10.31, 4.13, 8.29], [-8.59, 0.27, 9.41], [-8.59, 3.51, 10.25], [-8.59, 6.18, 10.36], [-10.31, 1.62, 10.92], [-10.31, 5.69, 12.22], [-8.59, 1.23, 12.87], [-8.59, 3.83, 12.87], [-8.59, 7.15, 13.52], [-10.31, 3.41, 14.78], [-10.32, 6.75, 15.48], [-8.59, 1.56, 15.46], [-8.6, 4.88, 16.06], [-10.32, 1.18, 17.37], [-10.33, 4.44, 17.9], [-10.25, 7.02, 18.12], [-8.62, 2.75, 18.69], [-5.16, 2.4, 7.62], [-5.16, 5.93, 7.91], [-6.88, 0.53, 7.22], [-6.88, 4.13, 8.29], [-5.16, 0.27, 9.41], [-5.16, 3.51, 10.25], [-5.16, 6.18, 10.36], [-6.87, 1.62, 10.92], [-6.87, 5.69, 12.22], [-5.16, 1.23, 12.87], [-5.16, 3.83, 12.87], [-5.16, 7.15, 13.52], [-6.87, 3.4, 14.78], [-6.87, 6.75, 15.48], [-5.17, 1.53, 15.45], [-5.16, 4.86, 16.07], [-6.9, 1.06, 17.43], [-6.86, 4.47, 17.94], [-7.01, 7.06, 18.08], [-5.13, 2.57, 18.57], [-1.72, 2.4, 7.62], [-1.72, 5.93, 7.91], [-3.44, 0.53, 7.22], [-3.44, 4.13, 8.29], [-1.72, 0.27, 9.41], [-1.72, 3.51, 10.25], [-1.72, 6.18, 10.36], [-3.44, 1.62, 10.92], [-3.44, 5.69, 12.22], [-1.72, 1.23, 12.87], [-1.72, 3.83, 12.87], [-1.72, 7.15, 13.52], [-3.44, 3.39, 14.79], [-3.44, 6.71, 15.44], [-1.71, 1.53, 15.42], [-1.73, 4.85, 16.08], [-3.4, 0.99, 17.37], [-3.45, 4.41, 18.06], [-3.45, 7.0, 17.96], [-1.65, 2.54, 18.43], [-12.03, 2.4, 7.62], [-12.03, 5.93, 7.91], [-0.0, 0.53, 7.22], [-0.0, 4.13, 8.29], [-12.03, 0.27, 9.41], [-12.03, 3.51, 10.25], [-12.03, 6.18, 10.36], [0.0, 1.62, 10.92], [-0.0, 5.69, 12.22], [-12.03, 1.23, 12.87], [-12.03, 3.83, 12.87], [-12.03, 7.15, 13.52], [0.0, 3.4, 14.77], [-0.0, 6.72, 15.46], [-12.0, 1.56, 15.42], [-12.03, 4.86, 16.06], [0.07, 1.08, 17.32], [-0.02, 4.41, 17.95], [0.18, 6.97, 18.05], [-12.05, 2.68, 18.72], [-12.4, 3.31, 33.09], [-9.72, 2.64, 33.1], [-3.32, 6.86, 31.75], [-11.48, 1.03, 31.41], [-6.98, 1.81, 31.09], [-2.22, 0.24, 31.08], [-9.11, 0.26, 29.83], [-0.1, 1.79, 29.82], [-4.61, 1.02, 29.53], [-11.06, 2.98, 29.19], [-2.84, 2.63, 27.85], [-5.52, 3.3, 27.86], [-12.82, 1.36, 25.7], [-10.15, 0.69, 25.72], [-4.6, 1.08, 24.05], [-11.07, 2.98, 24.1], [-6.46, 3.75, 23.51], [-1.83, 2.21, 23.48], [-8.79, 2.34, 22.49], [0.42, 3.68, 22.48], [-4.16, 2.97, 21.69], [-10.57, 4.88, 21.78], [-3.07, 0.61, 20.35], [-6.44, 1.25, 20.54], [-11.54, 7.2, 33.09], [-8.86, 6.54, 33.1], [-4.18, 2.97, 31.75], [-10.62, 4.92, 31.41], [-6.12, 5.7, 31.09], [-1.36, 4.13, 31.08], [-8.25, 4.15, 29.83], [0.76, 5.68, 29.82], [-3.75, 4.91, 29.53], [-10.2, 6.87, 29.19], [-1.98, 6.53, 27.85], [-4.66, 7.19, 27.86], [-11.97, 5.26, 25.7], [-9.29, 4.58, 25.72], [-3.69, 4.85, 24.01], [-10.18, 6.86, 24.04], [-5.69, 7.64, 23.61], [-0.93, 6.14, 23.6], [-7.85, 6.2, 22.42], [1.29, 7.54, 22.37], [-3.31, 6.91, 21.93], [-11.48, 1.03, 21.82], [-1.93, 4.81, 20.37], [-5.3, 5.24, 20.25]], "relaxed_positions_A": [[-8.59, 2.4, 7.62], [-8.6, 5.93, 7.91], [-10.31, 0.53, 7.22], [-10.31, 4.13, 8.29], [-8.59, 0.27, 9.41], [-8.59, 3.51, 10.25], [-8.59, 6.18, 10.36], [-10.31, 1.62, 10.92], [-10.31, 5.69, 12.22], [-8.59, 1.23, 12.87], [-8.59, 3.83, 12.87], [-8.59, 7.15, 13.52], [-10.31, 3.42, 14.8], [-10.32, 6.75, 15.48], [-8.59, 1.55, 15.47], [-8.58, 4.9, 16.05], [-10.32, 1.18, 17.39], [-10.32, 4.41, 17.87], [-10.26, 7.01, 18.13], [-8.59, 2.76, 18.7], [-5.16, 2.4, 7.62], [-5.16, 5.93, 7.91], [-6.88, 0.53, 7.22], [-6.88, 4.13, 8.29], [-5.16, 0.27, 9.41], [-5.16, 3.51, 10.25], [-5.16, 6.18, 10.36], [-6.87, 1.62, 10.92], [-6.87, 5.69, 12.22], [-5.16, 1.23, 12.87], [-5.16, 3.83, 12.87], [-5.16, 7.15, 13.52], [-6.87, 3.4, 14.79], [-6.87, 6.75, 15.48], [-5.17, 1.52, 15.47], [-5.15, 4.87, 16.07], [-6.91, 1.05, 17.43], [-6.85, 4.47, 17.93], [-7.0, 7.07, 18.09], [-5.13, 2.54, 18.56], [-1.72, 2.4, 7.62], [-1.72, 5.93, 7.91], [-3.44, 0.53, 7.22], [-3.44, 4.13, 8.29], [-1.72, 0.27, 9.41], [-1.72, 3.51, 10.25], [-1.72, 6.18, 10.36], [-3.44, 1.62, 10.92], [-3.44, 5.69, 12.22], [-1.72, 1.23, 12.87], [-1.72, 3.83, 12.87], [-1.72, 7.15, 13.52], [-3.44, 3.38, 14.8], [-3.44, 6.71, 15.43], [-1.71, 1.52, 15.45], [-1.74, 4.86, 16.08], [-3.41, 0.94, 17.37], [-3.46, 4.39, 18.04], [-3.46, 6.98, 17.99], [-1.66, 2.5, 18.48], [-12.03, 2.4, 7.62], [-12.03, 5.93, 7.91], [-0.0, 0.53, 7.22], [-0.0, 4.13, 8.29], [-12.03, 0.27, 9.41], [-12.03, 3.51, 10.25], [-12.03, 6.18, 10.36], [0.0, 1.62, 10.92], [0.0, 5.69, 12.22], [-12.03, 1.23, 12.87], [-12.03, 3.83, 12.87], [-12.03, 7.15, 13.52], [-0.01, 3.4, 14.79], [-0.01, 6.72, 15.44], [-12.0, 1.55, 15.44], [-12.05, 4.88, 16.06], [0.08, 1.05, 17.34], [-0.05, 4.38, 17.96], [0.15, 6.95, 18.06], [-12.04, 2.69, 18.72], [-12.38, 3.29, 33.14], [-9.7, 2.63, 33.16], [-3.3, 6.84, 31.81], [-11.46, 1.01, 31.47], [-6.96, 1.79, 31.15], [-2.2, 0.22, 31.13], [-9.09, 0.24, 29.89], [-0.08, 1.77, 29.88], [-4.59, 1.0, 29.59], [-11.04, 2.96, 29.25], [-2.82, 2.62, 27.91], [-5.5, 3.28, 27.91], [-12.81, 1.35, 25.75], [-10.13, 0.67, 25.77], [-4.55, 1.02, 24.07], [-11.04, 2.96, 24.15], [-6.45, 3.78, 23.55], [-1.8, 2.17, 23.49], [-8.77, 2.34, 22.55], [0.47, 3.65, 22.49], [-4.16, 2.94, 21.71], [-10.56, 4.89, 21.82], [-3.05, 0.62, 20.36], [-6.44, 1.21, 20.57], [-11.52, 7.19, 33.14], [-8.84, 6.52, 33.16], [-4.16, 2.95, 31.81], [-10.6, 4.91, 31.47], [-6.1, 5.68, 31.15], [-1.34, 4.12, 31.13], [-8.23, 4.14, 29.89], [0.78, 5.66, 29.88], [-3.73, 4.9, 29.59], [-10.18, 6.85, 29.25], [-1.96, 6.51, 27.91], [-4.64, 7.18, 27.91], [-11.95, 5.24, 25.75], [-9.27, 4.56, 25.77], [-3.65, 4.8, 24.04], [-10.16, 6.85, 24.12], [-5.65, 7.67, 23.62], [-0.89, 6.07, 23.56], [-7.85, 6.18, 22.48], [1.32, 7.56, 22.44], [-3.3, 6.87, 21.93], [-11.41, 0.97, 21.86], [-1.92, 4.77, 20.38], [-5.3, 5.18, 20.27]], "largest_force_eV_per_A": 0.029}, "notes_on_the_results": {"warnings": ["TaAs has few states at its Fermi level, which its faces, strain or doping can therefore move, and it's calculated without spin–orbit coupling.", "HfTe₅ has few states at its Fermi level, which its faces, strain or doping can therefore move, and it's calculated without spin–orbit coupling."]}, "run_times": ["structure search with the learned potential PET-MAD and D3 (128 atoms): 239 s on 16 vCPUs (AMD EPYC).", "r²SCAN+rVV10 relaxation of a slab in our DFT code, 3 runs (48 to 128 atoms): 67 to 291 s each on 16 vCPUs (AMD EPYC).", "r²SCAN+rVV10 single point of a slab in our DFT code (128 atoms): 326 s on 60 vCPUs (Intel Xeon).", "r²SCAN+rVV10 single point of a slab in our DFT code, 2 runs (48 to 80 atoms): 101 to 116 s each on 16 vCPUs (AMD EPYC)."]}